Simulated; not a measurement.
{"formula": "MoTeO6", "space_group": "R-3", "property": "orbital make-up of the electronic states", "method": {"name": "r²SCAN, with Löwdin's projections of the states", "program": "our DFT code", "known_error": "In our tests on 61 crystals, our DFT code and VASP agreed within 0.05 eV on a centre and 1 point on a share nine times in ten, but another choice of orbitals often changes a share by 10 to 60% of itself, and typically moves a centre by 0.1 eV, or by 0.3 for an early metal's d and 0.7 for a metal's p."}, "notes": ["Our DFT code projects the states on free atoms' orbitals, made orthogonal by Löwdin's method, and our own script averages over energy, so counts and shares are approximate.", "A shell's centre is the mean energy of the middle 80% of its filled states, over all its element's atoms, and its marks are the means around their 10% and 90% points. Its count includes its share of the bonds, so a formally empty shell has one too.", "What a shell has below the lowest energy that is counted, as in the 2s bands of N, O and F, is left out, so its count can be short.", "Energies are from the valence-band top, and states are counted down to −12 eV, or −17 for Te 5s. A shell may have gaps between its marks, so its centre is a mean and needn't be a level. Weight in a distant band can pull a mark far out, and the centre too.", "The shares of the highest filled and the lowest empty state are means over any states that are degenerate with them. Those within 0.3 eV can differ, since a flatter band nearby can outweigh that state.", "The rest of the states lies in shells that aren't named, such as most elements' outer s, or in no orbital, as between the atoms. Most metals' empty p shells aren't projected on, so their neighbours' counts and shares take in part of that weight.", "These states are calculated without spin–orbit coupling, which would split Te 5p.", "The remaining notes are on the crystal's structure and ground state.", "The gap in r²SCAN is typically 20 to 30% too narrow, by our tests."], "structure": {"cell": {"a": 5.05, "c": 13.12}, "sites": [["Mo", "3a", 0, 0, 0], ["Te", "3b", 0, 0, 0.5], ["O", "18f", -0.0002, 0.3927, 0.2506]], "relaxed_in": "r²SCAN", "starting_structure": "a calculated one from the Alexandria database"}, "values": {"filled_shells": {"Mo 4d": {"electrons_per_atom": 3.3, "centre_eV": -4.29, "lower_mark_eV": -7.3, "upper_mark_eV": -2.2}, "Te 5s": {"electrons_per_atom": 0.6, "centre_eV": -9.77, "lower_mark_eV": -10.2, "upper_mark_eV": -7.3}, "Te 5p": {"electrons_per_atom": 1.1, "centre_eV": -5.81, "lower_mark_eV": -7.0, "upper_mark_eV": -2.7}, "O 2p": {"electrons_per_atom": 4.9, "centre_eV": -2.34, "lower_mark_eV": -6.1, "upper_mark_eV": -0.5}}, "shares_within_0.3_eV_of_the_valence_band_top_percent": {"O 2p": 97, "Mo 4d": 1, "the rest": 1}, "shares_within_0.3_eV_of_the_conduction_band_bottom_percent": {"Mo 4d": 42, "O 2p": 33, "Te 5s": 14, "Te 5p": 1, "the rest": 10}, "shares_of_the_highest_filled_state_percent": {"O 2p": 99, "Mo 4d": 1, "the rest": 1}, "shares_of_the_lowest_empty_state_percent": {"Mo 4d": 39, "O 2p": 34, "Te 5s": 16, "the rest": 11}}, "ground_state": {"method": "r²SCAN", "program": "our DFT code", "energy_above_hull_meV_per_atom": 56, "magnetic_order": "none"}, "run_times": {"this_property": ["Our DFT code, r²SCAN single point with density of states (8 atoms, 6×6×6 k-mesh, 14×14×14 k-mesh for the density of states): 13 s on 16 vCPUs (AMD EPYC)."]}}